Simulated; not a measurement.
{"film": "amorphous Ga–Zn oxide (Ga:Zn = 1:2)", "defect": "an oxygen vacancy", "method": "Plane-wave PAW DFT in VASP 6.6.1, with the potentials In_d, Ga_d_GW, Zn, O and H, at 450 eV, in a periodic amorphous cell of about 72 metal atoms, made self-consistent at the one k-point (¼, ¼, ¼). Each run begins with a rough one in PBEsol, which in a charged cell gives a BRMIX warning, as it starts from neutral atoms. Every run is a single point at a structure that r²SCAN relaxed in our DFT code, in a cell that a learned potential had quenched. A defect's structure is a minimum from a search about one site. It needn't be the lowest there, nor its charge the stable one. The cell has one defect for about 100 O, and a uniform background cancels any charge. Its O are matched to the perfect film's by the least movement, which also names any vacant site, and a distance from the defect is from the nearest of that site and its H. r²SCAN and LAK are meta-GGAs, and HSE06 is a screened hybrid. A quadrupole coupling, as NMR sees it, is C_Q = eQV_zz/h, where V_zz is the largest principal value in size of the electric field gradient at the nucleus, with the atoms at rest and no spin. η is that tensor's asymmetry, from 0 to 1, and near 1 the sign of C_Q means little. Q is 2.85783 for ²H, −25.58 for ¹⁷O, 772 for ¹¹⁵In, 107 for ⁷¹Ga and 122 for ⁶⁷Zn, in mb (Pyykkö, Mol. Phys. 116, 1328, 2018), the last good to 8%. The cores are frozen, so their polarisation is left out. The atoms described are any H, any hydroxyl's O, the nearest metal to any H on metal and, where electrons are trapped, the nearby metal or pair of metals whose spheres gain most s electrons in r²SCAN. Beside an H, those must also match the metals that hold the electrons in our DFT code. If that leaves no O or no metal, the most changed one is added, which is that within 4 Å whose 1s level the defect moves most, up or down. In, Ga and Zn count as bonded to O within 2.65, 2.35 and 2.5 Å, and to H within 2.45, 2.2 and 2.25, and H to O within 1.3.", "film's_making": "The film is modelled by 7 cubic, periodic and stoichiometric cells of 156 atoms, with no surface and no hydrogen of their own. A learned potential cooled each from a melt, at 30 K/ps from 1,900 to 700 K, at no pressure. Most compositions were cooled more slowly, but those like this one then tend to crystallise. 1 more of this film's cells was dropped for beginning to crystallise. r²SCAN relaxed the cells to zero pressure, though a cube keeps a shear stress of about 1 GPa, and aged them: it put a vacancy (neutral, and +2) or a proton at each O, or a hydride beside each metal atom, relaxed, undid that and relaxed again, and kept any form that was over 0.04 eV lower with no O–O or metal–metal bond. A wider search can still find lower ones. A sputtered or ALD film isn't made so, and its structure may differ.", "known_errors": "Against PySCF's r²SCAN with all electrons in 11 small molecules, the gradients at In, Ga and Zn were on average 10 to 12% too small with the usual potentials, and 2 to 4% with semicore ones, which free the next s and p shells. With either they were about 4% too small at O, and 3% too large at H. In four cells of amorphous InGaZnO₄, semicore potentials raised In's by 10%, Ga's by 9% and Zn's by 4%. No value here is corrected for that. In five defects' cells with the usual potentials, a cutoff of 600 eV or four k-points moved an element's in r²SCAN by under 1% on average. No larger cell was tried, and no second code has repeated a film.", "lab_check": "Against seven measured couplings of Zn, Ga and O in crystalline oxides and hydroxides, r²SCAN's median miss was 20%, which misses our bar of 15%, LAK's 20% and HSE06's 18%. r²SCAN's were 20 to 26% too small at three Ga, 43% at the one Zn, and up to 17% too large at three O. With semicore potentials, which we tried afterwards, its median miss was 18%. We found none at In or H, or in a film.", "series": "Quadrupole couplings: oxygen vacancies in amorphous Ga–Zn oxide (Ga:Zn = 1:2)", "cell": {"name": "cell 6, site 99", "atoms_with_no_defect": "Ga24 Zn48 O84", "side_Å": 12.54, "film's_density_g/cm³": 5.14}, "charge": "0", "metals_about_the_vacant_site_in_the_perfect_film": "Ga3Zn", "atoms_within_4_Å_of_the_defect_or_described_below,_by_their_numbers_in_this_cell,_xyz_in_Å": "the vacant site: 0.00 0.00 0.00; Ga 18: 0.11 -1.55 0.08; Ga 14: 1.20 0.55 -1.05; Ga 9: -0.73 0.50 1.86; Zn 65: -1.88 1.01 -1.01; O 126: -2.20 0.92 0.88; O 129: 0.41 1.86 1.81; O 133: 0.68 2.33 -1.22; O 144: -1.51 -2.06 0.97; O 106: -2.09 -0.79 -1.69; O 90: 1.71 -2.17 0.82; O 86: -0.01 -2.59 -1.47; O 95: 1.13 -0.29 -2.74; O 75: 3.00 0.52 -0.56; Ga 20: -0.55 -1.25 -2.78; Zn 24: 0.30 3.34 0.48; O 88: -0.75 -0.45 3.40; Zn 56: -3.36 -1.79 0.30; O 98: -2.14 2.15 -2.47; Zn 37: 3.22 -2.22 -0.44", "nuclei": [{"nucleus": "¹⁷O of atom 126", "is": "the most changed O within 4 Å", "neighbours_(and_how_many_O_each_metal_has)": "Ga at 1.81 Å (3 O), Ga at 1.85 Å (4 O), Zn at 1.92 Å (3 O)", "from_the_defect_Å": 2.54, "in_the_perfect_film": "Ga at 1.82 Å (4 O), Ga at 1.82 Å (4 O), Zn at 1.93 Å (4 O)", "moved_from_there_Å": 0.11, "in_the_perfect_film_in_r²SCAN": {"C_Q_MHz": 5.24, "η": 0.38}, "C_Q_MHz": {"r²SCAN": 5.95, "LAK": 5.61, "HSE06": 6.13}, "η": {"r²SCAN": 0.27, "LAK": 0.24, "HSE06": 0.31}}, {"nucleus": "⁷¹Ga of atom 18", "is": "a metal with a share of the trapped electrons", "neighbours": "O at 1.86, 1.87 and 1.92 Å; nearest metal Ga at 2.62 Å", "from_the_defect_Å": 1.56, "in_the_perfect_film": "O at 1.83, 1.84, 1.85 and 1.87 Å; nearest metal Zn at 2.88 Å", "moved_from_there_Å": 0.33, "s_electrons_gained_in_r²SCAN": 0.07, "in_the_perfect_film_in_r²SCAN": {"C_Q_MHz": 14.8, "η": 0.05}, "C_Q_MHz": {"r²SCAN": -11.8, "LAK": -12.4, "HSE06": -12.4}, "η": {"r²SCAN": 0.58, "LAK": 0.5, "HSE06": 0.58}}, {"nucleus": "⁷¹Ga of atom 14", "is": "a metal with a share of the trapped electrons", "neighbours": "O at 1.86, 1.87 and 1.89 Å; nearest metal Ga at 2.62 Å", "from_the_defect_Å": 1.69, "in_the_perfect_film": "O at 1.84, 1.84, 1.86 and 1.91 Å; nearest metal Zn at 2.90 Å", "moved_from_there_Å": 0.27, "s_electrons_gained_in_r²SCAN": 0.06, "in_the_perfect_film_in_r²SCAN": {"C_Q_MHz": 14.6, "η": 0.48}, "C_Q_MHz": {"r²SCAN": 10.1, "LAK": 9.5, "HSE06": 10.0}, "η": {"r²SCAN": 0.64, "LAK": 0.67, "HSE06": 0.69}}], "other_atoms_within_4_Å": {"columns": "the atom (and its neighbours), its distance from the defect in Å, C_Q in MHz in the perfect film in r²SCAN, the same here in r²SCAN, LAK and HSE06, and η here in r²SCAN", "rows": ["Ga 9 (3 O, was 4 O) 2.06 28.3 42.9 43.2 45.3 0.21", "Zn 65 (3 O, was 4 O) 2.36 37.7 48.7 49.4 48.9 0.39", "O 129 (GaZn2) 2.63 4.87 4.66 4.20 4.87 0.76", "O 133 (GaZn2) 2.72 3.97 4.17 3.96 4.27 0.44", "O 144 (Ga2Zn) 2.74 4.79 4.75 4.53 4.87 0.75", "O 106 (Ga2Zn) 2.80 4.96 4.92 4.72 5.05 0.40", "O 90 (Ga2Zn) 2.88 5.71 5.54 5.21 5.76 0.38", "O 86 (Ga2Zn, was Ga2Zn2) 2.97 5.08 5.00 4.73 5.15 0.23", "O 95 (Ga2Zn) 2.98 6.22 6.14 5.81 6.34 0.31", "O 75 (Ga2Zn) 3.10 4.33 4.68 4.39 4.86 0.46", "Ga 20 (5 O) 3.10 10.6 -11.2 -11.3 -11.6 0.90", "Zn 24 (4 O) 3.38 17.2 19.0 19.4 19.5 0.91", "O 88 (Ga2Zn) 3.51 5.97 5.59 5.19 5.77 0.88", "Zn 56 (4 O) 3.82 26.1 -25.4 -25.8 -26.4 0.94", "O 98 (GaZn3) 3.91 2.45 2.49 2.32 2.61 0.54", "Zn 37 (4 O) 3.94 23.6 23.1 23.6 23.5 0.41"]}, "run_times": ["r²SCAN ground state, with core levels and field gradients, in VASP, 2 runs (155 to 156 atoms): 317 to 522 s each on 16 vCPUs (AMD EPYC).", "LAK ground state, with core levels and field gradients, in VASP (155 atoms): 510 s on 16 vCPUs (AMD EPYC).", "HSE06 ground state, with core levels and field gradients, in VASP (155 atoms): 2,455 s on 16 vCPUs (AMD EPYC)."]}